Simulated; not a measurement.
{"conductor": "Pd2Si (Fe2P type)", "space_group": "P-62m (189)", "shape": "a free-standing wire along [0001]", "atoms_in_the_bare_cut's_repeat": "Pd8Si4", "nominal_diameter_nm_at_r²SCAN's_lattice": 0.79, "series": ["The wires of Pd2Si (Fe2P type) along [0001]", "Conductors' bare wires of about 0.8 nm in diameter"], "about": "The ballistic conductance counts the channels that are open along the current, with the atoms at rest. It's the most that this perfect periodic structure could pass, with ideal contacts, and isn't a resistivity: a real line conducts far less once it's longer than a mean free path, and roughness can scatter its surface's states most.", "method": "Plane-wave PAW DFT in VASP, in r²SCAN, PBEsol, RPBE and PBEsol+SOC, at 450 eV, with the datasets Si and Pd, about 11 Å of vacuum and no dipole correction. The structure is r²SCAN's, and in PBEsol and RPBE it's scaled evenly to that method's own bulk volume, without being relaxed again. PBEsol+SOC adds spin–orbit coupling to PBEsol's converged potential, without further self-consistency. The self-consistent run, which gives the work function, has a Gaussian smearing of 0.06 eV, and k-points that span 60 Å or more. In its fixed potential we took the bands and their slopes at 78 k-points in r²SCAN, on a mesh that is 5 times as fine near the Fermi level. Our own script then continued each level linearly across its cell of that mesh, found the chemical potential at 300 K, and averaged the number of open channels over the electrons' energies. The bulk's values are calculated likewise, along the same direction. The nominal diameter and cross-section are those of a cylinder that holds the conductor's atoms at the bulk's mean volume for an atom. The excess energy is at 0 K, over as much of the bulk crystal as its atoms make. 1 fΩ m² is 10⁻¹⁵ Ω m², and one quantum is 77.5 µS.", "structure_found_by": "Of the round cuts of about this diameter through the crystal, we took the one that breaks the fewest bonds for its girth and keeps near the formula, by a count of bonds and not by DFT. It keeps r²SCAN's bulk lattice along its axis, in the shortest repeat. PBEsol relaxed all its atoms, both as cut and from a shaken start with no symmetry. The shaken one ended no lower, to within 5 meV, so r²SCAN then relaxed the other. Longer repeats and other packings weren't searched, so it needn't be the lowest form, and a real wire might reconstruct or break up. r²SCAN's relaxation has 0.1 eV of smearing, and k-points that span 80 Å or more. With those it also tried a start with parallel moments and one with mixed signs. No moment of 0.1 μB stayed that lowers the cell by 3 meV, so the final runs start with no spin. r²SCAN was also searched again with its final run's settings, from parallel and mixed moments, and the lowest settled state is taken if it's over 3 meV lower, in that method alone and with no further relaxation.", "tests": "Our sums gave free electrons' exact conductance within 1% in one, two and three dimensions, but they can miscount at a node or a small gap, usually upwards, unless the mesh there is very fine. Several metals' bulk conductances are within about 1% of those that a second code, our DFT code, gave by another method, and CoSi's and CuAl2's within 3%. A finer mesh moved most tested bulks' by at most about 1%. In six wires, of Cu, Ru, Mo, NiAl, CoSi and NbAs, a cutoff of 600 eV, 5 Å more vacuum or denser k-points in the self-consistent run moved r²SCAN's conductance by at most 1.3%, its excess energy by 0.2% and its work function by 0.09 eV (2%). Two other settings matter more. ", "lab_check": "The conductance hasn't been checked against measurements. The work functions missed our check, on 24 clean faces of ten elements, in films of 1.5 nm or more, against Derry, Kern and Worth's recommended values (as arXiv:1902.07811 quotes them). On average r²SCAN's were 0.28 eV (5.9%) off, PBEsol's 0.20 eV (4.2%) and RPBE's 0.41 eV (8.7%), mostly too low, where our mark was 5%. Their changes between faces were 38 to 43% off, against a mark of 35%, though about 89% had the right sign.", "doubts": ["Some of these results are doubtful; see the notes after them."], "results": {"r²SCAN": {"ballistic_conductance_along": {"[0001]": {"in_quanta_of_2e2_over_h": 2.83, "per_area_of_the_cross_section_per_fOhm_m2": 0.452, "the_bulk's_per_fOhm_m2": 0.469, "over_the_bulk's": 0.964, "quanta_with_the_chemical_potential_shifted_by_eV": {"-0.2": 2.45, "-0.1": 2.91, "+0.1": 1.4, "+0.2": 1.02}, "conductivity_over_the_bulk's_if_all_states_had_one_lifetime": 0.452}}, "density_of_states_at_the_chemical_potential_per_eV_and_atom_of_the_conductor": 0.38, "the_bulk's_density_of_states": 0.192, "work_function_eV": 4.57, "excess_energy_eV_per_atom": 0.867, "excess_energy_per_nominal_surface_J_m2": 1.93}, "PBEsol": {"lengths_scaled_by": 0.9935, "ballistic_conductance_along": {"[0001]": {"in_quanta_of_2e2_over_h": 2.89, "per_area_of_the_cross_section_per_fOhm_m2": 0.468, "the_bulk's_per_fOhm_m2": 0.478, "over_the_bulk's": 0.98, "quanta_with_the_chemical_potential_shifted_by_eV": {"-0.2": 1.73, "-0.1": 3.14, "+0.1": 1.36, "+0.2": 1.02}, "conductivity_over_the_bulk's_if_all_states_had_one_lifetime": 0.434}}, "density_of_states_at_the_chemical_potential_per_eV_and_atom_of_the_conductor": 0.435, "the_bulk's_density_of_states": 0.198, "work_function_eV": 4.67, "excess_energy_eV_per_atom": 0.939, "excess_energy_per_nominal_surface_J_m2": 2.12}, "RPBE": {"lengths_scaled_by": 1.0131, "ballistic_conductance_along": {"[0001]": {"in_quanta_of_2e2_over_h": 2.68, "per_area_of_the_cross_section_per_fOhm_m2": 0.418, "the_bulk's_per_fOhm_m2": 0.475, "over_the_bulk's": 0.88, "quanta_with_the_chemical_potential_shifted_by_eV": {"-0.2": 2.45, "-0.1": 2.83, "+0.1": 1.24, "+0.2": 1.01}, "conductivity_over_the_bulk's_if_all_states_had_one_lifetime": 0.368}}, "density_of_states_at_the_chemical_potential_per_eV_and_atom_of_the_conductor": 0.434, "the_bulk's_density_of_states": 0.212, "work_function_eV": 4.43, "excess_energy_eV_per_atom": 0.684, "excess_energy_per_nominal_surface_J_m2": 1.48}, "PBEsol+SOC": {"lengths_scaled_by": 0.9935, "ballistic_conductance_along": {"[0001]": {"in_quanta_of_2e2_over_h": 2.86, "per_area_of_the_cross_section_per_fOhm_m2": 0.463, "the_bulk's_per_fOhm_m2": 0.475, "over_the_bulk's": 0.975, "quanta_with_the_chemical_potential_shifted_by_eV": {"-0.2": 1.79, "-0.1": 3.19, "+0.1": 1.42, "+0.2": 1.01}, "conductivity_over_the_bulk's_if_all_states_had_one_lifetime": 0.424}}, "density_of_states_at_the_chemical_potential_per_eV_and_atom_of_the_conductor": 0.463, "the_bulk's_density_of_states": 0.199}}, "agreement_on_the_conductance_per_area": {"[0001]": {"range_across_methods_as_percent_of_their_mean": 11, "it_is": "within 3% of the bulk's in at least one method"}}, "inside_the_wire": {"about": "In r²SCAN. The shares of the conductance along [0001] weigh each state by its projections on the atoms' spheres, which favour d orbitals.", "a_bond_joins_atoms_of_the_ideal_cut_within_A": 3.06, "percent_of_the_bulk's_bonds_lost": 33, "mean_change_in_a_bond's_length_percent": -2.0, "widest_distance_across_between_nuclei_A": 6.4, "percent_of_atoms_that_lost_a_bond": 75, "percent_of_the_conductance_on_those": 82}, "structure_in_r²SCAN": {"repeat_A": [[3.5042, 0.0, 0.0]], "currents'_directions": {"[0001]": [1.0, 0.0, 0.0]}, "atoms_A": [["Si", 1.752, 4.654, 6.54], ["Pd", 0.0, 3.919, 8.101], ["Pd", 1.752, 5.944, 8.792], ["Pd", 0.0, 6.392, 6.636], ["Pd", 0.0, 3.606, 5.319], ["Pd", 1.752, 2.049, 7.077], ["Si", 0.0, 4.409, 10.432], ["Pd", 1.752, 2.685, 10.024], ["Si", 0.0, 1.576, 8.59], ["Si", 0.0, 7.566, 8.711], ["Pd", 1.752, 5.744, 4.544], ["Pd", 0.0, 6.656, 10.845]]}, "notes_on_the_results": {"doubts": ["In r²SCAN, PBEsol, RPBE and PBEsol+SOC the conductance changes by over half within 0.1 eV of the chemical potential, so a small error in the levels would move it much."]}, "run_times": ["r²SCAN relaxation of a bulk crystal, in VASP, 2 runs (9 atoms): 97 to 179 s each on 16 vCPUs (AMD EPYC, Intel Xeon).", "r²SCAN bands of a bulk crystal, in VASP (9 atoms): 724 s on 32 vCPUs (AMD EPYC).", "PBEsol relaxation of a bulk crystal, in VASP, 2 runs (9 atoms): 49 to 246 s each on 16 vCPUs (AMD EPYC).", "PBEsol bands of a bulk crystal, in VASP (9 atoms): 239 s on 32 vCPUs (AMD EPYC).", "RPBE relaxation of a bulk crystal, in VASP, 2 runs (9 atoms): 89 to 162 s each on 16 vCPUs (AMD EPYC).", "RPBE bands of a bulk crystal, in VASP (9 atoms): 246 s on 32 vCPUs (AMD EPYC).", "PBEsol bands with spin–orbit coupling of a bulk crystal, in VASP (9 atoms): 772 s on 32 vCPUs (AMD EPYC).", "PBEsol relaxation of a wire, in VASP, 2 runs (12 atoms): 195 to 609 s each on 32 vCPUs (AMD EPYC, Intel Xeon).", "r²SCAN relaxation of a wire, in VASP (12 atoms): 879 s on 32 vCPUs (AMD EPYC).", "r²SCAN single point of a wire, in VASP, 4 runs (12 atoms): 206 to 352 s each on 32 vCPUs (AMD EPYC, Intel Xeon).", "r²SCAN bands of a wire, in VASP (12 atoms): 625 s on 32 vCPUs (Intel Xeon).", "r²SCAN single point of a bulk crystal, in VASP (9 atoms): 136 s on 16 vCPUs (Intel Xeon).", "PBEsol bands of a wire, in VASP (12 atoms): 327 s on 32 vCPUs (Intel Xeon).", "PBEsol single point of a bulk crystal, in VASP (9 atoms): 63 s on 16 vCPUs (AMD EPYC).", "RPBE bands of a wire, in VASP (12 atoms): 355 s on 32 vCPUs (Intel Xeon).", "RPBE single point of a bulk crystal, in VASP (9 atoms): 77 s on 16 vCPUs (AMD EPYC).", "PBEsol bands with spin–orbit coupling of a wire, in VASP (12 atoms): 1,054 s on 32 vCPUs (AMD EPYC)."]}